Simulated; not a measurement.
{"formula": "Ho2Fe3Si5", "space_group": "P4/mnc", "property": "altermagnetism and spin splitting", "method": {"name": "r²SCAN", "program": "Our DFT code and BoltzTraP2 26.3.1", "known_error": "Its classing of a given order agreed with a second analysis for all 137 antiferromagnets in our tests, and r²SCAN overstated the largest splitting by 40% in the one metal that we set against photoemission (Yang et al., arXiv:2405.12575)."}, "notes": ["The class leaves out the moments of the 4f electrons that are held in the core, and so holds only while those have no order of their own.", "The remaining notes are on the crystal's structure and ground state.", "Ho is calculated as trivalent, with its 4f electrons held in the core, so their moment and levels are left out. Its PAW file is pslibrary's, regenerated with an added f projector that was set by agreement with VASP.", "r²SCAN can give a metal moments that are too large, or that the real one lacks, and can choose the wrong order."], "caution": "The crystal's structure or ground state is in some doubt; see the notes after the results.", "structure": {"cell": {"a": 10.29, "c": 5.451}, "sites": [["Ho", "8h", 0.0689, 0.2372, 0], ["Fe", "4d", 0, 0.5, 0.25], ["Fe", "8h", 0.3544, 0.6237, 0], ["Si", "4e", 0, 0, 0.2703], ["Si", "8g", 0.1774, 0.6774, 0.25], ["Si", "8h", 0.1788, 0.4793, 0]], "relaxed_in": "r²SCAN", "starting_structure": "a calculated one from the Materials Project"}, "values": {"is_altermagnet_without_4f_moments": true, "largest_spin_moment_within_a_sphere_without_4f_moments_μB": 0.85, "wave_type": "d", "mean_splitting_in_the_top_1_eV_of_filled_states_eV": 0.019, "mean_splitting_in_the_bottom_1_eV_of_empty_states_eV": 0.032, "largest_splitting_in_those_filled_states_eV": 0.211, "largest_spin_polarisation_of_a_current_percent": 27, "is_clearly_below_other_sorts_of_order": false, "best_other_order_less_best_altermagnet_meV_per_magnetic_atom": 0.5}, "ground_state": {"method": "r²SCAN", "program": "our DFT code", "energy_above_hull_meV_per_atom": 0, "magnetic_order_without_4f_moments": "antiferromagnetic", "kind_of_order_is_decided_in_this_method": false}, "notes_on_the_results": {"notes": ["In the calculated order, spins are opposed in all of the Fe2–Fe2 pairs at 2.78 Å and in none at 3.93 Å. An element's sites are numbered as they come in the structure. The real crystal's pattern can be another.", "It is an altermagnet, of d-wave type. No translation or inversion takes one spin's atoms to the other's, but a fourfold rotation does. So the two spins' bands are split, with a sign that changes across two surfaces through Γ. Of the orders that were searched, the best that isn't an altermagnet lies within 4 meV per magnetic atom of it, which is too close to rank. An order that alternates from cell to cell is no altermagnet. For each of the 5 distinct ways to double the cell, the one that is most like this order was also run, with no atom moved from this order's own relaxed structure. The lowest of those, which alternates across the (100) planes, lies within 4 meV per magnetic atom of it, which is too close to rank. The energy that is given for the best other order counts the lowest of the doubled cells too.", "The splittings leave out spin–orbit coupling, and are between each band and the same band of the other spin at its k-point. A mean splitting is over a mesh of 251 k-points that is skewed to keep off the planes where symmetry allows no splitting. The largest splitting found in the top 1 eV of the filled states is 0.21 eV, between −0.04 and +0.17 eV from the Fermi level, at a point near k = (0.27, 0.22, 0.14). Bands are paired in order of energy, which understates a splitting where they cross. By BoltzTraP2, at 300 K and with one relaxation time for both spins, a current is polarised by up to 27%, one way along [1 1 0] and the other way along [1 −1 0]. Here k is in the reciprocal axes of the conventional cell.", "The remaining notes are on the crystal's structure and ground state.", "The magnetic order is undecided, since the lowest states are too close to rank with confidence."]}, "run_times": {"this_property": ["Our DFT code, r²SCAN single point with band energies (40 atoms, 160 k-points, bands at 125 k-points, spin-polarised): 2.3 min on 16 vCPUs (AMD EPYC).", "BoltzTraP2, band interpolation and Boltzmann transport for one spin (40 atoms, 12 bands, 72 irreducible k-points): 2 s on 16 vCPUs (AMD EPYC).", "Our DFT code, r²SCAN single point, 6 runs (spin-polarised): from 32 s (40 atoms, 64 k-points) to 3.2 min (80 atoms, 32 k-points) on 16 vCPUs, summing to 11 min.", "Together these used 3.6 vCPU-hours."]}}